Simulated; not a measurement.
{"material": "MgPd on H-terminated diamond(111)", "family": "contacts to diamond", "design": {"semiconductor": "diamond", "face": "(111)", "contact": "MgPd", "termination": "H"}, "name": "MgPd on H-terminated diamond(111)", "semiconductor": "diamond", "semiconductor_face": "(111)", "contact": "MgPd", "contact_structure": "relaxed from COD 1538006", "contact_space_group": "Pm-3m", "spin": "none, so any magnetic order is left out", "terminating_element": "H", "segregated_element": null, "method": "Periodic cells of alternating semiconductor and contact, each with two interfaces and its own orientation of the contact, which takes the strain. The learned potential PET-MAD chose each cell's endings and arrangement. Our DFT code then relaxed all but the semiconductor's middle in r²SCAN (PAW, 480 eV). A barrier joins r²SCAN's Fermi level to the bulk's HSE06 band edges through the electrostatic potential in that middle, with spin–orbit coupling in the valence edge. It and the interface energy are means of the cell's two interfaces. The interface energy is against the bulk semiconductor and the strained contact, whose strain energy is the learned potential's, at the chemical potentials given, which are in the middle of any range that is left free, and against the pure element for any added atoms. That with no reservoir has each cell at the potentials that favour it least, of those that the two crystals allow. A relaxation has settled once its forces are under 0.12 eV/Å and the next step promises under 0.03 eV, or once they are under 0.35 eV/Å and two steps have gained under 0.03 eV.", "check_against_measurements": {"summary": "This method failed its comparison with measurements on such contacts. Against published hole barriers of 38 contacts on bare or terminated diamond, it was 0.62 eV off (root mean square), and 0.31 eV too high on average. The difference between two contacts or terminations was 0.66 eV off, which ties with the 0.67 eV of predicting none. Compounds and interface energies are unchecked. That comparison came before terminated faces were made to keep their order, and a rerun of most of those cases was no better. The calculated gap is 5.30 eV, against a measured 5.47 (as quoted by Baumann and Nemanich, Journal of Applied Physics 83, 2072, 1998). So these values are this method's, and aren't known to be a real contact's.", "properties": {}}, "notes": ["every interface is clean and at 0 K; the search lets the outer 3 to 4 Å of each crystal mix, which for a reactive metal can take up most or all of the contact, as that may be only 11 Å thick", "the search is short and can miss the lowest arrangement, and the barriers have no image lowering or band bending", "the k-mesh is shifted to leave out the zone's centre, so states at a band's very edge aren't sampled; a negative barrier means that the Fermi level lies in the band, and its size is rough", "VASP supplied the band edges' small steps from the k-mesh to the true extrema, and the spin–orbit shift", "each face has one terminating atom for each of its outer atoms, and the search favoured arrangements that keep that layer on it under the contact"], "electron_barrier_eV": 4.43, "hole_barrier_eV": 0.86, "hse06_band_gap_eV": 5.3, "interface_energy_J_per_m2": 0.18, "interface_energy_with_no_reservoir_J_per_m2": 0.41, "values_are": "means over the cells", "cells_without_a_result": 0, "barrier_standard_error_eV": 0.07, "barrier_standard_error_is": "from the 0.14 eV by which such a contact's cells usually scatter", "chemical_potentials_against_the_elements_eV": {"C": 0.0, "Mg": -0.72, "Pd": -0.72}, "cells": [{"contact_face": "(110)", "contact_strains_percent": [-0.2, -2.3], "area_angstrom2": 54.9, "formula": "C200H20Mg24Pd24", "electron_barrier_eV": 4.52, "hole_barrier_eV": 0.78, "interface_energy_J_per_m2": 0.14, "k_mesh": [6, 2, 1], "largest_force_eV_per_angstrom": 0.307, "relaxation_settled": true, "thickest_mixed_layer_angstrom": 0.0, "contact_atoms": 48, "contact_atoms_over_3.6_angstrom_from_the_semiconductors": 48, "structure_from_the_learned_potential": {"lattice_angstrom": [[0.0, 4.361, 0.0], [-12.589, 0.0, 0.0], [4.295, -1.658, 38.147]], "species": ["Mg", "Mg", "Mg", "Mg", "Pd", "Pd", "Pd", "Pd", "Pd", "Pd", "Pd", "Pd", "Mg", "Mg", "Mg", "Mg", "H", "H", "H", "H", "H", "H", "H", "H", "H", "H", "C", "C", "C", "C", "C", "C", "C", "C", "C", "C", "C", "C", "C", "C", "C", "C", "C", "C", "C", "C", "C", "C", "C", "C", "C", "C", "C", "C", "C", "C", "C", "C", "C", "C", "C", "C", "C", "C", "C", "C", "C", "C", "C", "C", "C", "C", "C", "C", "C", "C", "C", "C", "C", "C", "C", "C", "C", "C", "C", "C", "C", "C", "C", "C", "C", "C", "C", "C", "C", "C", "C", "C", "C", "C", "C", "C", "C", "C", "C", "C", "C", "C", "C", "C", "C", "C", "C", "C", "C", "C", "C", "C", "C", "C", "C", "C", "C", "C", "C", "C", "C", "C", "C", "C", "C", "C", "C", "C", "C", "C", "C", "C", "C", "C", "C", "C", "C", "C", "C", "C", "C", "C", "C", "C", "C", "C", "C", "C", "C", "C", "C", "C", "C", "C", "C", "C", "C", "C", "C", "C", "C", "C", "C", "C", "C", "C", "C", "C", "C", "C", "C", "C", "C", "C", "C", "C", "C", "C", "C", "C", "C", "C", "C", "C", "C", "C", "C", "C", "C", "C", "C", "C", "C", "C", "C", "C", "C", "C", "C", "C", "C", "C", "C", "C", "C", "C", "C", "C", "C", "C", "C", "C", "C", "C", "C", "C", "C", "C", "C", "C", "H", "H", "H", "H", "H", "H", "H", "H", "H", "H", "Mg", "Mg", "Mg", "Mg", "Pd", "Pd", "Pd", "Pd", "Pd", "Pd", "Pd", "Pd", "Mg", "Mg", "Mg", "Mg", "Mg", "Mg", "Mg", "Mg", "Pd", "Pd", "Pd", "Pd", "Mg", "Mg", "Mg", "Mg", "Pd", "Pd", "Pd", "Pd"], "cartesian_positions_angstrom": [[-4.63, 0.162, -16.785], [-7.782, 0.162, -16.788], [-1.485, 0.161, -16.779], [-10.93, 0.162, -16.782], [-6.205, 2.343, -16.747], [-3.057, 2.342, -16.742], [-9.355, 2.343, -16.746], [-12.501, 2.342, -16.741], [-6.206, 0.166, -14.666], [-9.354, 0.167, -14.66], [-3.057, 0.166, -14.654], [-12.501, 0.165, -14.648], [-4.633, 2.346, -14.422], [-10.926, 2.346, -14.42], [-7.779, 2.346, -14.427], [-1.486, 2.346, -14.415], [-12.585, -0.006, -11.62], [-1.253, 2.175, -11.605], [-3.763, 2.178, -11.611], [-5.032, 0.002, -11.611], [-7.54, 0.002, -11.608], [-2.521, -0.002, -11.614], [-10.068, 4.362, -11.614], [-11.331, 2.179, -11.607], [-6.292, 2.182, -11.607], [-8.81, 2.176, -11.608], [-0.0, -0.005, -10.514], [-1.256, 2.175, -10.5], [-3.776, 2.177, -10.507], [-5.033, -0.002, -10.508], [-7.552, -0.004, -10.505], [-2.516, -0.004, -10.51], [-10.065, -0.004, -10.509], [-6.293, 2.179, -10.504], [-11.328, 2.177, -10.502], [-8.808, 2.177, -10.505], [-3.773, 0.723, -10.019], [-8.808, 0.725, -10.017], [-5.032, 2.904, -10.018], [-6.293, 0.724, -10.019], [0.002, 2.904, -10.019], [-1.256, 0.72, -10.019], [-2.517, 2.902, -10.02], [-11.329, 0.719, -10.021], [-10.066, 2.902, -10.02], [-7.552, 2.904, -10.019], [-3.772, 0.724, -8.47], [0.003, 2.91, -8.47], [-8.812, 0.727, -8.47], [-5.033, 2.904, -8.469], [-7.553, 2.903, -8.469], [-2.513, 2.904, -8.47], [-6.29, 0.723, -8.47], [-1.255, 0.723, -8.472], [-10.069, 2.906, -8.472], [-11.326, 0.726, -8.473], [-1.257, 3.633, -7.957], [-11.324, 3.634, -7.959], [-3.773, 3.629, -7.954], [-10.071, 1.455, -7.958], [-8.812, 3.633, -7.958], [-6.292, 3.631, -7.959], [-2.513, 1.45, -7.958], [0.003, 1.454, -7.958], [-5.033, 1.451, -7.955], [-7.549, 1.448, -7.954], [-11.328, 3.632, -6.419], [-1.26, 3.633, -6.418], [-10.069, 1.452, -6.419], [-2.519, 1.454, -6.418], [-12.59, 1.453, -6.416], [-3.78, 3.634, -6.415], [-6.294, 3.632, -6.418], [-7.552, 1.451, -6.413], [-8.81, 3.63, -6.42], [-5.035, 1.452, -6.415], [-11.329, 2.177, -5.903], [-2.52, 0.001, -5.902], [-1.261, 2.179, -5.901], [-12.588, -0.002, -5.902], [-3.776, 2.18, -5.904], [-10.067, -0.003, -5.901], [-7.553, -0.004, -5.904], [-8.81, 2.178, -5.902], [-6.293, 2.178, -5.903], [-5.036, -0.0, -5.901], [-11.325, 2.177, -4.361], [-2.514, 4.36, -4.362], [0.004, 4.356, -4.363], [-1.256, 2.179, -4.361], [-7.55, -0.005, -4.365], [-5.031, 4.359, -4.364], [-6.289, 2.18, -4.363], [-10.064, 4.356, -4.361], [-3.772, 2.179, -4.365], [-8.808, 2.176, -4.364], [-3.773, 0.728, -3.853], [-5.031, 2.904, -3.849], [-1.254, 0.726, -3.851], [-2.515, 2.904, -3.85], [-11.324, 0.721, -3.85], [0.005, 2.902, -3.848], [-8.807, 0.727, -3.849], [-10.065, 2.902, -3.847], [-6.291, 0.724, -3.849], [-7.55, 2.902, -3.852], [-3.777, 0.727, -2.313], [-5.036, 2.907, -2.313], [-1.259, 0.727, -2.313], [-2.518, 2.907, -2.313], [-11.33, 0.727, -2.313], [0.0, 2.907, -2.313], [-8.812, 0.727, -2.313], [-10.071, 2.907, -2.313], [-6.294, 0.727, -2.313], [-7.553, 2.907, -2.313], [-2.518, 1.454, -1.799], [-3.777, 3.634, -1.799], [0.0, 1.454, -1.799], [-1.259, 3.634, -1.799], [-10.071, 1.454, -1.799], [-11.33, 3.634, -1.799], [-7.553, 1.454, -1.799], [-8.812, 3.634, -1.799], [-5.036, 1.454, -1.799], [-6.294, 3.634, -1.799], [-2.518, 1.454, -0.257], [-3.777, 3.634, -0.257], [0.0, 1.454, -0.257], [-1.259, 3.634, -0.257], [-10.071, 1.454, -0.257], [-11.33, 3.634, -0.257], [-7.553, 1.454, -0.257], [-8.812, 3.634, -0.257], [-5.036, 1.454, -0.257], [-6.294, 3.634, -0.257], [-1.259, 2.18, 0.257], [-2.518, 4.361, 0.257], [-11.33, 2.18, 0.257], [0.0, 4.361, 0.257], [-8.812, 2.18, 0.257], [-10.071, 4.361, 0.257], [-6.294, 2.18, 0.257], [-7.553, 4.361, 0.257], [-3.777, 2.18, 0.257], [-5.036, 4.361, 0.257], [-1.259, 2.18, 1.799], [-2.518, 4.361, 1.799], [-11.33, 2.18, 1.799], [0.0, 4.361, 1.799], [-8.812, 2.18, 1.799], [-10.071, 4.361, 1.799], [-6.294, 2.18, 1.799], [-7.553, 4.361, 1.799], [-3.777, 2.18, 1.799], [-5.036, 4.361, 1.799], [0.0, 2.907, 2.313], [-1.259, 0.727, 2.313], [-10.071, 2.907, 2.313], [-11.33, 0.727, 2.313], [-7.553, 2.907, 2.313], [-8.812, 0.727, 2.313], [-5.036, 2.907, 2.313], [-6.294, 0.727, 2.313], [-2.518, 2.907, 2.313], [-3.777, 0.727, 2.313], [-0.002, 2.905, 3.849], [-1.261, 0.726, 3.85], [-10.071, 2.906, 3.849], [-11.33, 0.725, 3.849], [-7.554, 2.907, 3.849], [-8.813, 0.726, 3.848], [-5.037, 2.906, 3.848], [-6.295, 0.726, 3.85], [-2.52, 2.905, 3.85], [-3.778, 0.725, 3.85], [-10.072, 1.452, 4.361], [-12.59, 1.451, 4.361], [-7.553, 1.453, 4.359], [-11.331, 3.632, 4.359], [-1.26, 3.632, 4.359], [-2.52, 1.452, 4.36], [-8.813, 3.632, 4.362], [-5.036, 1.453, 4.361], [-6.295, 3.633, 4.36], [-3.778, 3.632, 4.36], [-10.07, 1.452, 5.902], [-7.554, 1.452, 5.9], [-1.259, 3.633, 5.9], [-0.001, 1.452, 5.902], [-2.519, 1.451, 5.901], [-6.296, 3.633, 5.901], [-11.331, 3.632, 5.9], [-5.037, 1.452, 5.901], [-8.812, 3.634, 5.902], [-3.778, 3.632, 5.9], [-1.26, 2.179, 6.419], [-11.33, 2.178, 6.419], [0.0, -0.003, 6.42], [-3.778, 2.179, 6.418], [-2.519, -0.003, 6.418], [-6.296, 2.179, 6.418], [-10.071, 4.358, 6.418], [-8.812, 2.18, 6.417], [-5.037, -0.002, 6.418], [-7.554, -0.001, 6.418], [-1.257, 2.178, 7.963], [-2.516, 0.0, 7.962], [-3.779, 2.181, 7.963], [0.002, 0.001, 7.964], [-11.328, 2.18, 7.963], [-5.038, -0.0, 7.961], [-6.295, 2.18, 7.962], [-10.07, 0.0, 7.962], [-8.81, 2.18, 7.961], [-7.553, 0.002, 7.961], [-2.517, 2.906, 8.439], [0.002, 2.907, 8.438], [-10.069, 2.907, 8.443], [-1.258, 0.726, 8.446], [-5.038, 2.908, 8.44], [-7.552, 2.909, 8.441], [-11.329, 0.726, 8.447], [-3.778, 0.726, 8.44], [-6.295, 0.727, 8.444], [-8.812, 0.727, 8.447], [-2.51, 2.912, 9.543], [-10.074, 2.908, 9.549], [-12.584, 2.907, 9.544], [-1.26, 0.728, 9.552], [-5.036, 2.91, 9.543], [-7.559, 2.909, 9.545], [-3.78, 0.726, 9.544], [-11.33, 0.725, 9.553], [-6.292, 0.726, 9.548], [-8.808, 0.728, 9.553], [-0.338, 2.869, 12.323], [-9.782, 2.869, 12.322], [-6.634, 2.868, 12.326], [-3.484, 2.868, 12.328], [-11.354, 0.69, 12.55], [-8.21, 0.689, 12.557], [-1.908, 0.689, 12.559], [-5.058, 0.688, 12.568], [-11.353, 2.865, 14.645], [-8.208, 2.865, 14.645], [-1.909, 2.865, 14.647], [-5.059, 2.865, 14.648], [-9.782, 0.684, 14.685], [-0.336, 0.684, 14.686], [-6.636, 0.684, 14.689], [-3.483, 0.684, 14.69], [-9.78, 2.865, 16.888], [-0.337, 2.865, 16.889], [-3.486, 2.864, 16.889], [-6.634, 2.864, 16.888], [-8.208, 0.684, 16.919], [-11.352, 0.684, 16.919], [-1.91, 0.684, 16.92], [-5.06, 0.684, 16.919], [-9.779, 0.684, 19.163], [-0.336, 0.684, 19.162], [-3.486, 0.684, 19.16], [-6.634, 0.684, 19.162], [-8.206, 2.864, 19.132], [-11.351, 2.864, 19.132], [-1.91, 2.864, 19.13], [-5.06, 2.864, 19.13]]}, "structure_relaxed_in_r2scan": {"lattice_angstrom": [[0.0, 4.361, 0.0], [-12.589, 0.0, 0.0], [4.294, -1.655, 38.228]], "species": ["Mg", "Mg", "Mg", "Mg", "Pd", "Pd", "Pd", "Pd", "Pd", "Pd", "Pd", "Pd", "Mg", "Mg", "Mg", "Mg", "H", "H", "H", "H", "H", "H", "H", "H", "H", "H", "C", "C", "C", "C", "C", "C", "C", "C", "C", "C", "C", "C", "C", "C", "C", "C", "C", "C", "C", "C", "C", "C", "C", "C", "C", "C", "C", "C", "C", "C", "C", "C", "C", "C", "C", "C", "C", "C", "C", "C", "C", "C", "C", "C", "C", "C", "C", "C", "C", "C", "C", "C", "C", "C", "C", "C", "C", "C", "C", "C", "C", "C", "C", "C", "C", "C", "C", "C", "C", "C", "C", "C", "C", "C", "C", "C", "C", "C", "C", "C", "C", "C", "C", "C", "C", "C", "C", "C", "C", "C", "C", "C", "C", "C", "C", "C", "C", "C", "C", "C", "C", "C", "C", "C", "C", "C", "C", "C", "C", "C", "C", "C", "C", "C", "C", "C", "C", "C", "C", "C", "C", "C", "C", "C", "C", "C", "C", "C", "C", "C", "C", "C", "C", "C", "C", "C", "C", "C", "C", "C", "C", "C", "C", "C", "C", "C", "C", "C", "C", "C", "C", "C", "C", "C", "C", "C", "C", "C", "C", "C", "C", "C", "C", "C", "C", "C", "C", "C", "C", "C", "C", "C", "C", "C", "C", "C", "C", "C", "C", "C", "C", "C", "C", "C", "C", "C", "C", "C", "C", "C", "C", "C", "C", "C", "C", "C", "C", "C", "C", "C", "H", "H", "H", "H", "H", "H", "H", "H", "H", "H", "Mg", "Mg", "Mg", "Mg", "Pd", "Pd", "Pd", "Pd", "Pd", "Pd", "Pd", "Pd", "Mg", "Mg", "Mg", "Mg", "Mg", "Mg", "Mg", "Mg", "Pd", "Pd", "Pd", "Pd", "Mg", "Mg", "Mg", "Mg", "Pd", "Pd", "Pd", "Pd"], "cartesian_positions_angstrom": [[-4.631, 0.161, -16.846], [-7.779, 0.161, -16.847], [-1.484, 0.161, -16.845], [-10.926, 0.161, -16.846], [-6.205, 2.341, -16.776], [-3.057, 2.341, -16.774], [-9.353, 2.341, -16.775], [-12.499, 2.341, -16.773], [-6.205, 0.16, -14.719], [-9.352, 0.16, -14.718], [-3.058, 0.161, -14.717], [-12.499, 0.161, -14.716], [-4.632, 2.341, -14.438], [-10.925, 2.341, -14.435], [-7.778, 2.341, -14.439], [-1.484, 2.341, -14.435], [-12.578, 0.002, -11.624], [-1.248, 2.185, -11.615], [-3.766, 2.184, -11.617], [-5.031, 0.005, -11.622], [-7.545, 0.004, -11.622], [-2.515, 0.006, -11.622], [-10.064, 4.367, -11.624], [-11.324, 2.191, -11.622], [-6.286, 2.187, -11.616], [-8.808, 2.18, -11.615], [0.01, 0.004, -10.519], [-1.253, 2.184, -10.51], [-3.77, 2.183, -10.512], [-5.031, 0.003, -10.518], [-7.55, 0.001, -10.518], [-2.508, 0.005, -10.518], [-10.069, 0.003, -10.52], [-6.29, 2.182, -10.512], [-11.322, 2.188, -10.517], [-8.807, 2.18, -10.51], [-3.77, 0.728, -10.03], [-8.809, 0.726, -10.026], [-5.03, 2.909, -10.03], [-6.292, 0.727, -10.027], [0.006, 2.911, -10.032], [-1.249, 0.73, -10.028], [-2.512, 2.912, -10.03], [-11.324, 0.735, -10.026], [-10.063, 2.911, -10.027], [-7.55, 2.909, -10.028], [-3.772, 0.73, -8.48], [0.002, 2.907, -8.481], [-8.809, 0.729, -8.477], [-5.029, 2.909, -8.48], [-7.55, 2.908, -8.478], [-2.512, 2.904, -8.48], [-6.288, 0.727, -8.478], [-1.253, 0.728, -8.48], [-10.065, 2.908, -8.477], [-11.326, 0.725, -8.476], [-1.256, 3.635, -7.968], [-11.326, 3.632, -7.968], [-3.769, 3.636, -7.968], [-10.068, 1.454, -7.963], [-8.808, 3.636, -7.964], [-6.289, 3.633, -7.968], [-2.511, 1.452, -7.963], [0.005, 1.454, -7.963], [-5.032, 1.456, -7.965], [-7.547, 1.453, -7.963], [-11.326, 3.634, -6.426], [-1.253, 3.632, -6.427], [-10.068, 1.456, -6.421], [-2.511, 1.452, -6.421], [-12.584, 1.45, -6.42], [-3.77, 3.631, -6.426], [-6.288, 3.634, -6.426], [-7.548, 1.456, -6.42], [-8.809, 3.637, -6.422], [-5.029, 1.454, -6.423], [-11.328, 2.182, -5.907], [-2.512, -0.003, -5.911], [-1.253, 2.18, -5.909], [-12.585, -0.004, -5.906], [-3.77, 2.178, -5.909], [-10.069, 0.002, -5.909], [-7.547, 0.0, -5.912], [-8.808, 2.182, -5.91], [-6.287, 2.181, -5.91], [-5.027, -0.001, -5.911], [-11.329, 2.182, -4.365], [-2.518, 4.36, -4.369], [-0.0, 4.357, -4.364], [-1.261, 2.177, -4.368], [-7.552, 0.001, -4.369], [-5.034, 4.361, -4.368], [-6.294, 2.184, -4.368], [-10.073, 4.362, -4.366], [-3.775, 2.179, -4.367], [-8.812, 2.18, -4.368], [-3.775, 0.726, -3.853], [-5.032, 2.907, -3.853], [-1.259, 0.724, -3.853], [-2.517, 2.907, -3.853], [-11.332, 0.728, -3.853], [-0.002, 2.903, -3.853], [-8.811, 0.726, -3.854], [-10.069, 2.908, -3.853], [-6.293, 0.729, -3.854], [-7.554, 2.909, -3.854], [-3.777, 0.727, -2.313], [-5.036, 2.907, -2.313], [-1.259, 0.727, -2.313], [-2.518, 2.907, -2.313], [-11.33, 0.727, -2.313], [0.0, 2.907, -2.313], [-8.812, 0.727, -2.313], [-10.071, 2.907, -2.313], [-6.294, 0.727, -2.313], [-7.553, 2.907, -2.313], [-2.518, 1.454, -1.799], [-3.777, 3.634, -1.799], [0.0, 1.454, -1.799], [-1.259, 3.634, -1.799], [-10.071, 1.454, -1.799], [-11.33, 3.634, -1.799], [-7.553, 1.454, -1.799], [-8.812, 3.634, -1.799], [-5.036, 1.454, -1.799], [-6.294, 3.634, -1.799], [-2.518, 1.454, -0.257], [-3.777, 3.634, -0.257], [0.0, 1.454, -0.257], [-1.259, 3.634, -0.257], [-10.071, 1.454, -0.257], [-11.33, 3.634, -0.257], [-7.553, 1.454, -0.257], [-8.812, 3.634, -0.257], [-5.036, 1.454, -0.257], [-6.294, 3.634, -0.257], [-1.259, 2.18, 0.257], [-2.518, 4.361, 0.257], [-11.33, 2.18, 0.257], [0.0, 4.361, 0.257], [-8.812, 2.18, 0.257], [-10.071, 4.361, 0.257], [-6.294, 2.18, 0.257], [-7.553, 4.361, 0.257], [-3.777, 2.18, 0.257], [-5.036, 4.361, 0.257], [-1.259, 2.18, 1.799], [-2.518, 4.361, 1.799], [-11.33, 2.18, 1.799], [0.0, 4.361, 1.799], [-8.812, 2.18, 1.799], [-10.071, 4.361, 1.799], [-6.294, 2.18, 1.799], [-7.553, 4.361, 1.799], [-3.777, 2.18, 1.799], [-5.036, 4.361, 1.799], [0.0, 2.907, 2.313], [-1.259, 0.727, 2.313], [-10.071, 2.907, 2.313], [-11.33, 0.727, 2.313], [-7.553, 2.907, 2.313], [-8.812, 0.727, 2.313], [-5.036, 2.907, 2.313], [-6.294, 0.727, 2.313], [-2.518, 2.907, 2.313], [-3.777, 0.727, 2.313], [0.001, 2.91, 3.852], [-1.258, 0.725, 3.853], [-10.07, 2.909, 3.853], [-11.329, 0.73, 3.853], [-7.554, 2.904, 3.853], [-8.813, 0.726, 3.854], [-5.036, 2.907, 3.853], [-6.293, 0.723, 3.853], [-2.517, 2.906, 3.854], [-3.776, 0.726, 3.854], [-10.07, 1.456, 4.369], [-12.589, 1.456, 4.364], [-7.552, 1.45, 4.367], [-11.329, 3.637, 4.365], [-1.259, 3.633, 4.369], [-2.516, 1.453, 4.366], [-8.811, 3.633, 4.369], [-5.036, 1.453, 4.366], [-6.295, 3.63, 4.37], [-3.776, 3.633, 4.366], [-10.072, 1.455, 5.912], [-7.554, 1.451, 5.911], [-1.258, 3.63, 5.912], [0.001, 1.454, 5.908], [-2.519, 1.452, 5.909], [-6.294, 3.633, 5.913], [-11.332, 3.634, 5.909], [-5.035, 1.452, 5.91], [-8.816, 3.634, 5.912], [-3.774, 3.632, 5.909], [-1.26, 2.176, 6.422], [-11.331, 2.181, 6.424], [-0.002, 0.001, 6.422], [-3.777, 2.179, 6.422], [-2.516, -0.002, 6.422], [-6.295, 2.178, 6.422], [-10.074, 4.361, 6.423], [-8.812, 2.18, 6.424], [-5.033, -0.002, 6.421], [-7.555, -0.003, 6.423], [-1.26, 2.178, 7.971], [-2.519, -0.002, 7.971], [-3.779, 2.182, 7.97], [-0.001, -0.001, 7.971], [-11.331, 2.181, 7.972], [-5.034, -0.001, 7.969], [-6.294, 2.176, 7.97], [-10.072, -0.001, 7.972], [-8.81, 2.176, 7.974], [-7.553, -0.002, 7.972], [-2.518, 2.906, 8.457], [-0.002, 2.906, 8.455], [-10.07, 2.905, 8.454], [-1.26, 0.725, 8.46], [-5.039, 2.907, 8.455], [-7.552, 2.905, 8.456], [-11.331, 0.727, 8.457], [-3.777, 0.728, 8.457], [-6.294, 0.723, 8.458], [-8.812, 0.723, 8.462], [-2.514, 2.909, 9.562], [-10.072, 2.907, 9.56], [-12.587, 2.906, 9.561], [-1.264, 0.726, 9.565], [-5.037, 2.907, 9.561], [-7.557, 2.905, 9.562], [-3.78, 0.727, 9.561], [-11.331, 0.727, 9.563], [-6.292, 0.722, 9.562], [-8.808, 0.724, 9.567], [-0.338, 2.869, 12.329], [-9.779, 2.869, 12.329], [-6.632, 2.869, 12.331], [-3.484, 2.869, 12.331], [-11.353, 0.688, 12.602], [-8.206, 0.689, 12.604], [-1.911, 0.689, 12.604], [-5.058, 0.689, 12.605], [-11.352, 2.868, 14.66], [-8.206, 2.868, 14.66], [-1.911, 2.868, 14.661], [-5.058, 2.868, 14.662], [-9.779, 0.687, 14.731], [-0.337, 0.687, 14.731], [-6.632, 0.688, 14.731], [-3.484, 0.688, 14.732], [-9.779, 2.867, 16.914], [-0.337, 2.867, 16.914], [-3.484, 2.867, 16.914], [-6.632, 2.867, 16.914], [-8.206, 0.687, 16.96], [-11.352, 0.687, 16.959], [-1.911, 0.687, 16.959], [-5.058, 0.687, 16.96], [-9.779, 0.686, 19.197], [-0.337, 0.686, 19.196], [-3.485, 0.686, 19.196], [-6.632, 0.686, 19.196], [-8.206, 2.866, 19.15], [-11.352, 2.866, 19.15], [-1.911, 2.866, 19.149], [-5.059, 2.866, 19.149]]}}, {"contact_face": "(110)", "contact_strains_percent": [6.4, -2.3], "area_angstrom2": 43.9, "formula": "C176H16Mg21Pd21", "electron_barrier_eV": 4.44, "hole_barrier_eV": 0.86, "interface_energy_J_per_m2": 0.15, "k_mesh": [6, 4, 1], "largest_force_eV_per_angstrom": 0.194, "relaxation_settled": true, "thickest_mixed_layer_angstrom": 0.0, "contact_atoms": 42, "contact_atoms_over_3.6_angstrom_from_the_semiconductors": 42, "structure_from_the_learned_potential": {"lattice_angstrom": [[0.0, 4.361, 0.0], [-10.071, 0.0, 0.0], [2.543, 1.293, 41.928]], "species": ["Mg", "Mg", "Mg", "Pd", "Pd", "Pd", "Pd", "Pd", "Pd", "Mg", "Mg", "Mg", "H", "H", "H", "H", "H", "H", "H", "H", "C", "C", "C", "C", "C", "C", "C", "C", "C", "C", "C", "C", "C", "C", "C", "C", "C", "C", "C", "C", "C", "C", "C", "C", "C", "C", "C", "C", "C", "C", "C", "C", "C", "C", "C", "C", "C", "C", "C", "C", "C", "C", "C", "C", "C", "C", "C", "C", "C", "C", "C", "C", "C", "C", "C", "C", "C", "C", "C", "C", "C", "C", "C", "C", "C", "C", "C", "C", "C", "C", "C", "C", "C", "C", "C", "C", "C", "C", "C", "C", "C", "C", "C", "C", "C", "C", "C", "C", "C", "C", "C", "C", "C", "C", "C", "C", "C", "C", "C", "C", "C", "C", "C", "C", "C", "C", "C", "C", "C", "C", "C", "C", "C", "C", "C", "C", "C", "C", "C", "C", "C", "C", "C", "C", "C", "C", "C", "C", "C", "C", "C", "C", "C", "C", "C", "C", "C", "C", "C", "C", "C", "C", "C", "C", "C", "C", "C", "C", "C", "C", "C", "C", "C", "C", "C", "C", "C", "C", "C", "C", "C", "C", "C", "C", "C", "C", "C", "C", "C", "C", "C", "C", "C", "C", "C", "C", "H", "H", "H", "H", "H", "H", "H", "H", "Mg", "Mg", "Mg", "Pd", "Pd", "Pd", "Pd", "Pd", "Pd", "Mg", "Mg", "Mg", "Mg", "Mg", "Mg", "Pd", "Pd", "Pd", "Mg", "Mg", "Mg", "Pd", "Pd", "Pd", "Mg", "Mg", "Mg", "Pd", "Pd", "Pd"], "cartesian_positions_angstrom": [[-0.125, 2.295, -16.66], [-3.478, 2.296, -16.661], [-6.844, 2.296, -16.661], [-8.52, 0.115, -16.631], [-5.159, 0.115, -16.632], [-1.801, 0.115, -16.63], [-5.16, 2.301, -14.631], [-1.797, 2.3, -14.618], [-8.526, 2.299, -14.616], [-6.839, 0.119, -14.402], [-3.48, 0.119, -14.395], [-0.125, 0.119, -14.39], [-8.808, 2.176, -11.607], [-1.254, 2.176, -11.604], [-3.777, 2.183, -11.607], [-6.291, 2.181, -11.605], [-5.038, 4.36, -11.6], [-10.066, 0.001, -11.602], [-7.567, -0.004, -11.602], [-2.51, -0.004, -11.6], [-8.811, 2.18, -10.502], [-1.257, 2.179, -10.499], [-3.777, 2.179, -10.503], [-6.293, 2.178, -10.501], [-5.037, 4.359, -10.498], [0.003, -0.0, -10.497], [-7.554, -0.001, -10.498], [-2.517, -0.001, -10.497], [-10.069, 2.907, -10.02], [-1.257, 0.725, -10.017], [-7.552, 2.906, -10.02], [-2.518, 2.904, -10.02], [-8.81, 0.726, -10.016], [-6.294, 0.724, -10.016], [-5.035, 2.904, -10.019], [-3.777, 0.725, -10.02], [-10.073, 2.908, -8.473], [-2.517, 2.908, -8.473], [-3.775, 0.729, -8.472], [-6.291, 0.729, -8.469], [-7.55, 2.908, -8.473], [-5.036, 2.907, -8.473], [-8.811, 0.727, -8.468], [-1.258, 0.73, -8.469], [-2.517, 1.456, -7.958], [0.002, 1.456, -7.957], [-7.552, 1.455, -7.957], [-3.777, 3.634, -7.961], [-8.812, 3.631, -7.961], [-5.033, 1.455, -7.955], [-1.259, 3.636, -7.96], [-6.293, 3.635, -7.958], [-2.52, 1.456, -6.418], [-3.778, 3.641, -6.42], [-7.554, 1.457, -6.416], [-5.038, 1.458, -6.415], [-0.002, 1.455, -6.416], [-1.258, 3.637, -6.421], [-8.812, 3.636, -6.421], [-6.296, 3.642, -6.418], [-3.778, 2.187, -5.906], [-1.262, 2.184, -5.905], [-10.07, -0.0, -5.903], [-8.814, 2.184, -5.906], [-2.517, 0.002, -5.906], [-6.296, 2.188, -5.904], [-7.556, 4.364, -5.902], [-5.036, 4.365, -5.903], [-3.776, 2.181, -4.364], [-1.261, 2.18, -4.365], [-8.814, 2.184, -4.366], [0.002, 0.001, -4.363], [-2.516, 0.002, -4.368], [-6.294, 2.189, -4.364], [-5.037, 4.364, -4.364], [-7.552, 0.004, -4.362], [-3.776, 0.725, -3.851], [-5.034, 2.911, -3.851], [-1.258, 0.727, -3.851], [-2.518, 2.91, -3.851], [-8.812, 0.731, -3.852], [-0.003, 2.908, -3.851], [-6.294, 0.734, -3.853], [-7.556, 2.911, -3.851], [-3.777, 0.727, -2.313], [-5.036, 2.907, -2.313], [-1.259, 0.727, -2.313], [-2.518, 2.907, -2.313], [-8.812, 0.727, -2.313], [0.0, 2.907, -2.313], [-6.294, 0.727, -2.313], [-7.553, 2.907, -2.313], [-2.518, 1.454, -1.799], [-3.777, 3.634, -1.799], [0.0, 1.454, -1.799], [-1.259, 3.634, -1.799], [-7.553, 1.454, -1.799], [-8.812, 3.634, -1.799], [-5.036, 1.454, -1.799], [-6.294, 3.634, -1.799], [-2.518, 1.454, -0.257], [-3.777, 3.634, -0.257], [0.0, 1.454, -0.257], [-1.259, 3.634, -0.257], [-7.553, 1.454, -0.257], [-8.812, 3.634, -0.257], [-5.036, 1.454, -0.257], [-6.294, 3.634, -0.257], [-1.259, 2.18, 0.257], [-2.518, 4.361, 0.257], [-8.812, 2.18, 0.257], [0.0, 4.361, 0.257], [-6.294, 2.18, 0.257], [-7.553, 4.361, 0.257], [-3.777, 2.18, 0.257], [-5.036, 4.361, 0.257], [-1.259, 2.18, 1.799], [-2.518, 4.361, 1.799], [-8.812, 2.18, 1.799], [0.0, 4.361, 1.799], [-6.294, 2.18, 1.799], [-7.553, 4.361, 1.799], [-3.777, 2.18, 1.799], [-5.036, 4.361, 1.799], [0.0, 2.907, 2.313], [-1.259, 0.727, 2.313], [-7.553, 2.907, 2.313], [-8.812, 0.727, 2.313], [-5.036, 2.907, 2.313], [-6.294, 0.727, 2.313], [-2.518, 2.907, 2.313], [-3.777, 0.727, 2.313], [-0.003, 2.909, 3.852], [-1.258, 0.726, 3.852], [-7.552, 2.908, 3.852], [-8.811, 0.726, 3.851], [-5.037, 2.906, 3.851], [-6.294, 0.726, 3.852], [-2.519, 2.91, 3.851], [-3.775, 0.728, 3.851], [-7.553, 1.454, 4.365], [-2.516, 1.456, 4.363], [-1.261, 3.634, 4.369], [-10.07, 1.454, 4.364], [-8.812, 3.632, 4.363], [-6.294, 3.634, 4.365], [-3.779, 3.635, 4.366], [-5.034, 1.453, 4.367], [-7.556, 1.453, 5.906], [-0.004, 1.453, 5.903], [-2.516, 1.456, 5.904], [-1.26, 3.636, 5.908], [-8.812, 3.634, 5.904], [-6.296, 3.631, 5.904], [-5.037, 1.453, 5.907], [-3.778, 3.631, 5.907], [0.0, -0.0, 6.419], [-6.296, 2.178, 6.42], [-7.553, 4.359, 6.418], [-5.038, -0.002, 6.416], [-3.778, 2.177, 6.424], [-8.816, 2.18, 6.42], [-2.52, 0.002, 6.418], [-1.259, 2.182, 6.422], [-5.035, -0.001, 7.956], [-10.073, 4.361, 7.96], [-6.294, 2.18, 7.96], [-3.778, 2.179, 7.965], [-7.554, 0.002, 7.958], [-2.519, 4.361, 7.958], [-8.812, 2.181, 7.962], [-1.261, 2.182, 7.963], [-3.778, 0.724, 8.472], [-5.036, 2.908, 8.474], [-1.261, 0.726, 8.472], [-7.552, 2.91, 8.474], [-2.52, 2.909, 8.475], [-6.294, 0.725, 8.471], [-10.071, 2.909, 8.475], [-8.813, 0.726, 8.471], [-3.772, 0.727, 10.018], [-5.035, 2.91, 10.022], [-2.517, 2.906, 10.021], [-7.555, 2.908, 10.022], [-1.256, 0.722, 10.019], [-0.003, 2.906, 10.023], [-6.296, 0.728, 10.017], [-8.818, 0.722, 10.018], [-2.513, 1.452, 10.501], [-5.034, 1.453, 10.49], [-7.559, 1.452, 10.492], [-8.815, 3.632, 10.507], [-1.261, 3.632, 10.509], [-6.296, 3.636, 10.505], [-3.774, 3.635, 10.504], [-10.073, 1.453, 10.506], [-2.516, 1.458, 11.603], [-5.044, 1.455, 11.593], [-7.558, 1.453, 11.597], [-8.818, 3.631, 11.612], [-1.257, 3.627, 11.612], [-3.775, 3.636, 11.607], [-10.065, 1.453, 11.609], [-6.287, 3.63, 11.61], [-7.655, 1.412, 14.372], [-0.938, 1.412, 14.378], [-4.301, 1.412, 14.381], [-5.988, 3.595, 14.596], [-9.324, 3.594, 14.598], [-2.619, 3.593, 14.61], [-5.979, 1.409, 16.612], [-9.33, 1.409, 16.612], [-2.619, 1.408, 16.611], [-4.303, 3.589, 16.642], [-7.654, 3.589, 16.644], [-0.936, 3.589, 16.643], [-4.298, 1.408, 18.782], [-7.654, 1.408, 18.785], [-0.94, 1.408, 18.783], [-2.619, 3.588, 18.8], [-5.976, 3.588, 18.802], [-9.332, 3.588, 18.802], [-4.296, 3.588, 20.955], [-7.654, 3.588, 20.956], [-0.941, 3.588, 20.955], [-2.618, 1.408, 20.956], [-5.974, 1.408, 20.956], [-9.333, 1.408, 20.956], [-4.297, 1.408, 23.128], [-7.654, 1.408, 23.127], [-0.939, 1.408, 23.128], [-2.618, 3.588, 23.11], [-5.976, 3.588, 23.108], [-9.331, 3.588, 23.108]]}, "structure_relaxed_in_r2scan": {"lattice_angstrom": [[0.0, 4.361, 0.0], [-10.071, 0.0, 0.0], [2.542, 1.301, 41.962]], "species": ["Mg", "Mg", "Mg", "Pd", "Pd", "Pd", "Pd", "Pd", "Pd", "Mg", "Mg", "Mg", "H", "H", "H", "H", "H", "H", "H", "H", "C", "C", "C", "C", "C", "C", "C", "C", "C", "C", "C", "C", "C", "C", "C", "C", "C", "C", "C", "C", "C", "C", "C", "C", "C", "C", "C", "C", "C", "C", "C", "C", "C", "C", "C", "C", "C", "C", "C", "C", "C", "C", "C", "C", "C", "C", "C", "C", "C", "C", "C", "C", "C", "C", "C", "C", "C", "C", "C", "C", "C", "C", "C", "C", "C", "C", "C", "C", "C", "C", "C", "C", "C", "C", "C", "C", "C", "C", "C", "C", "C", "C", "C", "C", "C", "C", "C", "C", "C", "C", "C", "C", "C", "C", "C", "C", "C", "C", "C", "C", "C", "C", "C", "C", "C", "C", "C", "C", "C", "C", "C", "C", "C", "C", "C", "C", "C", "C", "C", "C", "C", "C", "C", "C", "C", "C", "C", "C", "C", "C", "C", "C", "C", "C", "C", "C", "C", "C", "C", "C", "C", "C", "C", "C", "C", "C", "C", "C", "C", "C", "C", "C", "C", "C", "C", "C", "C", "C", "C", "C", "C", "C", "C", "C", "C", "C", "C", "C", "C", "C", "C", "C", "C", "C", "C", "C", "H", "H", "H", "H", "H", "H", "H", "H", "Mg", "Mg", "Mg", "Pd", "Pd", "Pd", "Pd", "Pd", "Pd", "Mg", "Mg", "Mg", "Mg", "Mg", "Mg", "Pd", "Pd", "Pd", "Mg", "Mg", "Mg", "Pd", "Pd", "Pd", "Mg", "Mg", "Mg", "Pd", "Pd", "Pd"], "cartesian_positions_angstrom": [[-0.123, 2.288, -16.679], [-3.48, 2.288, -16.679], [-6.838, 2.288, -16.678], [-8.516, 0.107, -16.641], [-5.16, 0.107, -16.641], [-1.801, 0.107, -16.642], [-5.16, 2.287, -14.635], [-1.801, 2.287, -14.634], [-8.516, 2.287, -14.633], [-6.838, 0.107, -14.413], [-3.48, 0.107, -14.418], [-0.124, 0.107, -14.417], [-8.817, 2.181, -11.622], [-1.263, 2.18, -11.627], [-3.778, 2.183, -11.618], [-6.294, 2.182, -11.618], [-5.035, 4.36, -11.615], [-10.07, -0.004, -11.619], [-7.559, -0.001, -11.616], [-2.509, 0.0, -11.615], [-8.815, 2.18, -10.517], [-1.26, 2.18, -10.521], [-3.777, 2.182, -10.514], [-6.296, 2.181, -10.513], [-5.034, 4.362, -10.51], [-0.001, -0.001, -10.513], [-7.554, -0.0, -10.51], [-2.516, -0.0, -10.509], [-10.074, 2.907, -10.029], [-1.257, 0.729, -10.026], [-7.557, 2.906, -10.027], [-2.517, 2.906, -10.027], [-8.814, 0.728, -10.027], [-6.295, 0.728, -10.027], [-5.037, 2.908, -10.026], [-3.775, 0.728, -10.025], [-10.07, 2.91, -8.478], [-2.517, 2.91, -8.477], [-3.778, 0.728, -8.476], [-6.296, 0.73, -8.477], [-7.554, 2.908, -8.476], [-5.037, 2.909, -8.477], [-8.815, 0.73, -8.477], [-1.261, 0.729, -8.476], [-2.52, 1.456, -7.966], [-0.003, 1.457, -7.966], [-7.555, 1.455, -7.965], [-3.777, 3.635, -7.966], [-8.812, 3.637, -7.967], [-5.037, 1.456, -7.966], [-1.258, 3.636, -7.967], [-6.296, 3.637, -7.967], [-2.52, 1.455, -6.424], [-3.776, 3.637, -6.424], [-7.556, 1.457, -6.423], [-5.036, 1.456, -6.423], [-0.001, 1.458, -6.424], [-1.259, 3.637, -6.424], [-8.813, 3.637, -6.424], [-6.296, 3.636, -6.425], [-3.778, 2.183, -5.91], [-1.262, 2.183, -5.911], [-10.071, 0.004, -5.91], [-8.814, 2.184, -5.908], [-2.518, 0.001, -5.908], [-6.296, 2.182, -5.91], [-7.554, 4.364, -5.91], [-5.036, 4.362, -5.911], [-3.777, 2.181, -4.368], [-1.26, 2.181, -4.369], [-8.812, 2.18, -4.367], [0.0, -0.0, -4.368], [-2.517, 0.002, -4.366], [-6.294, 2.181, -4.369], [-5.035, 4.362, -4.369], [-7.552, 0.001, -4.368], [-3.777, 0.728, -3.855], [-5.035, 2.909, -3.856], [-1.257, 0.728, -3.856], [-2.518, 2.908, -3.855], [-8.811, 0.726, -3.856], [-0.0, 2.907, -3.856], [-6.294, 0.728, -3.856], [-7.553, 2.907, -3.856], [-3.777, 0.727, -2.313], [-5.036, 2.907, -2.313], [-1.259, 0.727, -2.313], [-2.518, 2.907, -2.313], [-8.812, 0.727, -2.313], [0.0, 2.907, -2.313], [-6.294, 0.727, -2.313], [-7.553, 2.907, -2.313], [-2.518, 1.454, -1.799], [-3.777, 3.634, -1.799], [0.0, 1.454, -1.799], [-1.259, 3.634, -1.799], [-7.553, 1.454, -1.799], [-8.812, 3.634, -1.799], [-5.036, 1.454, -1.799], [-6.294, 3.634, -1.799], [-2.518, 1.454, -0.257], [-3.777, 3.634, -0.257], [0.0, 1.454, -0.257], [-1.259, 3.634, -0.257], [-7.553, 1.454, -0.257], [-8.812, 3.634, -0.257], [-5.036, 1.454, -0.257], [-6.294, 3.634, -0.257], [-1.259, 2.18, 0.257], [-2.518, 4.361, 0.257], [-8.812, 2.18, 0.257], [0.0, 4.361, 0.257], [-6.294, 2.18, 0.257], [-7.553, 4.361, 0.257], [-3.777, 2.18, 0.257], [-5.036, 4.361, 0.257], [-1.259, 2.18, 1.799], [-2.518, 4.361, 1.799], [-8.812, 2.18, 1.799], [0.0, 4.361, 1.799], [-6.294, 2.18, 1.799], [-7.553, 4.361, 1.799], [-3.777, 2.18, 1.799], [-5.036, 4.361, 1.799], [0.0, 2.907, 2.313], [-1.259, 0.727, 2.313], [-7.553, 2.907, 2.313], [-8.812, 0.727, 2.313], [-5.036, 2.907, 2.313], [-6.294, 0.727, 2.313], [-2.518, 2.907, 2.313], [-3.777, 0.727, 2.313], [-0.002, 2.907, 3.856], [-1.258, 0.727, 3.856], [-7.555, 2.906, 3.856], [-8.812, 0.727, 3.856], [-5.037, 2.906, 3.856], [-6.294, 0.727, 3.856], [-2.519, 2.907, 3.856], [-3.775, 0.726, 3.856], [-7.553, 1.453, 4.369], [-2.517, 1.454, 4.369], [-1.261, 3.634, 4.369], [-10.07, 1.454, 4.369], [-8.814, 3.634, 4.368], [-6.296, 3.634, 4.367], [-3.778, 3.634, 4.368], [-5.034, 1.452, 4.367], [-7.556, 1.452, 5.911], [-0.002, 1.452, 5.91], [-2.518, 1.452, 5.91], [-1.259, 3.633, 5.911], [-8.814, 3.632, 5.91], [-6.295, 3.632, 5.909], [-5.036, 1.453, 5.908], [-3.777, 3.632, 5.91], [-0.001, -0.0, 6.425], [-6.296, 2.178, 6.422], [-7.554, 4.359, 6.423], [-5.036, -0.001, 6.421], [-3.778, 2.178, 6.423], [-8.814, 2.179, 6.425], [-2.518, -0.002, 6.424], [-1.26, 2.179, 6.425], [-5.036, -0.002, 7.963], [-10.072, 4.36, 7.968], [-6.294, 2.178, 7.965], [-3.778, 2.179, 7.966], [-7.555, -0.003, 7.966], [-2.519, 4.358, 7.966], [-8.811, 2.178, 7.967], [-1.258, 2.18, 7.967], [-3.778, 0.726, 8.477], [-5.036, 2.906, 8.476], [-1.261, 0.726, 8.476], [-7.552, 2.905, 8.477], [-2.519, 2.905, 8.477], [-6.295, 0.725, 8.475], [-10.07, 2.906, 8.478], [-8.812, 0.725, 8.478], [-3.774, 0.724, 10.026], [-5.036, 2.91, 10.026], [-2.517, 2.904, 10.027], [-7.558, 2.906, 10.028], [-1.257, 0.723, 10.027], [-0.003, 2.904, 10.028], [-6.296, 0.726, 10.026], [-8.816, 0.723, 10.028], [-2.515, 1.451, 10.513], [-5.035, 1.454, 10.504], [-7.557, 1.451, 10.51], [-8.817, 3.632, 10.518], [-1.26, 3.631, 10.518], [-6.298, 3.633, 10.511], [-3.775, 3.632, 10.513], [-10.072, 1.452, 10.516], [-2.516, 1.451, 11.618], [-5.039, 1.454, 11.609], [-7.556, 1.451, 11.615], [-8.82, 3.632, 11.624], [-1.262, 3.63, 11.623], [-3.772, 3.631, 11.618], [-10.067, 1.453, 11.621], [-6.298, 3.633, 11.617], [-7.653, 1.411, 14.398], [-0.938, 1.412, 14.402], [-4.296, 1.411, 14.401], [-5.975, 3.592, 14.616], [-9.33, 3.592, 14.616], [-2.617, 3.592, 14.618], [-5.975, 1.41, 16.623], [-9.33, 1.411, 16.623], [-2.617, 1.411, 16.624], [-4.296, 3.591, 16.66], [-7.653, 3.591, 16.66], [-0.938, 3.591, 16.66], [-4.296, 1.41, 18.792], [-7.652, 1.41, 18.792], [-0.938, 1.41, 18.792], [-2.617, 3.59, 18.81], [-5.974, 3.59, 18.81], [-9.331, 3.59, 18.811], [-4.295, 3.59, 20.971], [-7.652, 3.59, 20.971], [-0.939, 3.59, 20.971], [-2.617, 1.409, 20.971], [-5.974, 1.409, 20.971], [-9.331, 1.409, 20.971], [-4.296, 1.409, 23.15], [-7.652, 1.409, 23.15], [-0.939, 1.409, 23.15], [-2.617, 3.589, 23.132], [-5.974, 3.589, 23.132], [-9.331, 3.589, 23.132]]}}, {"contact_face": "(100)", "contact_strains_percent": [1.6, -2.3], "area_angstrom2": 49.4, "formula": "C180H18Mg25Pd20", "electron_barrier_eV": 4.32, "hole_barrier_eV": 0.98, "interface_energy_J_per_m2": 0.18, "k_mesh": [6, 2, 1], "largest_force_eV_per_angstrom": 0.241, "relaxation_settled": true, "thickest_mixed_layer_angstrom": 0.0, "contact_atoms": 45, "contact_atoms_over_3.6_angstrom_from_the_semiconductors": 45, "structure_from_the_learned_potential": {"lattice_angstrom": [[0.0, 4.361, 0.0], [-11.33, -2.18, 0.0], [-1.748, 1.341, 41.802]], "species": ["Mg", "Mg", "Mg", "Mg", "Mg", "Pd", "Pd", "Pd", "Pd", "Pd", "Mg", "Mg", "Mg", "Mg", "Mg", "H", "H", "H", "H", "H", "H", "H", "H", "H", "C", "C", "C", "C", "C", "C", "C", "C", "C", "C", "C", "C", "C", "C", "C", "C", "C", "C", "C", "C", "C", "C", "C", "C", "C", "C", "C", "C", "C", "C", "C", "C", "C", "C", "C", "C", "C", "C", "C", "C", "C", "C", "C", "C", "C", "C", "C", "C", "C", "C", "C", "C", "C", "C", "C", "C", "C", "C", "C", "C", "C", "C", "C", "C", "C", "C", "C", "C", "C", "C", "C", "C", "C", "C", "C", "C", "C", "C", "C", "C", "C", "C", "C", "C", "C", "C", "C", "C", "C", "C", "C", "C", "C", "C", "C", "C", "C", "C", "C", "C", "C", "C", "C", "C", "C", "C", "C", "C", "C", "C", "C", "C", "C", "C", "C", "C", "C", "C", "C", "C", "C", "C", "C", "C", "C", "C", "C", "C", "C", "C", "C", "C", "C", "C", "C", "C", "C", "C", "C", "C", "C", "C", "C", "C", "C", "C", "C", "C", "C", "C", "C", "C", "C", "C", "C", "C", "C", "C", "C", "C", "C", "C", "C", "C", "C", "C", "C", "C", "C", "C", "C", "C", "C", "C", "C", "C", "C", "C", "C", "C", "H", "H", "H", "H", "H", "H", "H", "H", "H", "Mg", "Mg", "Mg", "Mg", "Mg", "Pd", "Pd", "Pd", "Pd", "Pd", "Mg", "Mg", "Mg", "Mg", "Mg", "Pd", "Pd", "Pd", "Pd", "Pd", "Mg", "Mg", "Mg", "Mg", "Mg", "Pd", "Pd", "Pd", "Pd", "Pd"], "cartesian_positions_angstrom": [[-1.405, 2.313, -18.815], [-5.938, 2.313, -18.815], [-8.204, 0.132, -18.813], [-10.469, 2.313, -18.813], [-3.672, 0.132, -18.814], [-1.405, 0.132, -17.17], [-5.939, 0.132, -17.17], [-8.204, 2.312, -17.167], [-10.469, 0.132, -17.167], [-3.672, 2.312, -17.17], [-1.409, 2.312, -15.687], [-5.94, 2.312, -15.687], [-8.206, 0.132, -15.68], [-10.472, 2.312, -15.68], [-3.674, 0.132, -15.686], [-6.292, 2.18, -11.598], [-8.817, 2.176, -11.605], [-7.557, -0.002, -11.6], [-1.253, 2.183, -11.601], [-2.522, -0.001, -11.599], [-3.778, 2.181, -11.596], [-5.043, -0.002, -11.596], [-10.075, 0.007, -11.601], [-11.326, -2.178, -11.602], [-6.296, 2.18, -10.497], [-8.814, 2.179, -10.504], [-1.259, 2.18, -10.5], [-7.552, -0.001, -10.499], [-3.777, 2.181, -10.495], [-2.52, -0.001, -10.498], [-5.038, -0.002, -10.496], [-11.329, -2.179, -10.502], [-10.072, 0.003, -10.501], [-2.516, 2.906, -10.014], [-7.554, -1.454, -10.016], [-6.294, 0.728, -10.015], [-10.071, -1.451, -10.017], [-11.331, 0.728, -10.016], [-5.037, 2.906, -10.016], [-8.811, 0.725, -10.017], [-1.259, 0.726, -10.016], [-3.779, 0.726, -10.016], [-2.518, 2.907, -8.472], [-10.074, -1.451, -8.475], [-11.329, 0.728, -8.472], [-7.55, -1.457, -8.474], [-6.294, 0.729, -8.471], [-8.814, 0.725, -8.474], [-5.035, 2.909, -8.474], [-3.775, 0.728, -8.474], [-1.258, 0.724, -8.475], [-3.777, -0.725, -7.959], [-11.333, -0.727, -7.962], [-10.07, 1.457, -7.96], [-2.514, 1.453, -7.962], [-8.81, -0.73, -7.962], [-7.556, 1.451, -7.958], [-1.259, 3.634, -7.96], [-5.034, 1.455, -7.962], [-6.294, -0.725, -7.961], [-5.038, 1.456, -6.42], [-10.074, 1.451, -6.419], [-11.33, -0.728, -6.421], [-3.778, -0.729, -6.418], [-2.519, 1.452, -6.421], [-8.812, -0.73, -6.419], [-7.554, 1.452, -6.417], [-1.261, 3.635, -6.419], [-6.295, -0.727, -6.419], [-8.815, 2.177, -5.907], [-3.776, 2.179, -5.906], [-10.071, -0.002, -5.907], [-1.259, 2.18, -5.908], [-2.52, -0.001, -5.906], [-11.332, -2.182, -5.907], [-6.298, 2.18, -5.907], [-7.554, -0.002, -5.905], [-5.036, 0.001, -5.907], [-10.071, -0.004, -4.368], [-1.257, 2.18, -4.367], [-8.813, 2.178, -4.366], [-3.779, 2.178, -4.366], [-2.518, -0.002, -4.367], [-7.555, -0.002, -4.365], [-6.296, 2.179, -4.368], [-0.0, -0.0, -4.365], [-5.037, -0.0, -4.365], [-5.038, 2.906, -3.853], [-2.517, 2.904, -3.855], [-3.776, 0.724, -3.852], [0.002, 2.906, -3.854], [-1.26, 0.727, -3.854], [-8.814, 0.724, -3.853], [-10.071, -1.456, -3.852], [-6.296, 0.725, -3.853], [-7.555, -1.455, -3.853], [-5.036, 2.907, -2.313], [-2.518, 2.907, -2.313], [-3.777, 0.727, -2.313], [0.0, 2.907, -2.313], [-1.259, 0.727, -2.313], [-8.812, 0.727, -2.313], [-10.071, -1.454, -2.313], [-6.294, 0.727, -2.313], [-7.553, -1.454, -2.313], [-3.777, -0.727, -1.799], [-1.259, 3.634, -1.799], [-2.518, 1.454, -1.799], [-10.071, 1.454, -1.799], [0.0, 1.454, -1.799], [-7.553, 1.454, -1.799], [-8.812, -0.727, -1.799], [-5.036, 1.454, -1.799], [-6.294, -0.727, -1.799], [-3.777, -0.727, -0.257], [-1.259, 3.634, -0.257], [-2.518, 1.454, -0.257], [-10.071, 1.454, -0.257], [0.0, 1.454, -0.257], [-7.553, 1.454, -0.257], [-8.812, -0.727, -0.257], [-5.036, 1.454, -0.257], [-6.294, -0.727, -0.257], [-2.518, 0.0, 0.257], [0.0, 4.361, 0.257], [-1.259, 2.18, 0.257], [-8.812, 2.18, 0.257], [-10.071, 0.0, 0.257], [-6.294, 2.18, 0.257], [-7.553, 0.0, 0.257], [-3.777, 2.18, 0.257], [-5.036, 0.0, 0.257], [-2.518, 0.0, 1.799], [0.0, 4.361, 1.799], [-1.259, 2.18, 1.799], [-8.812, 2.18, 1.799], [-10.071, 0.0, 1.799], [-6.294, 2.18, 1.799], [-7.553, 0.0, 1.799], [-3.777, 2.18, 1.799], [-5.036, 0.0, 1.799], [-1.259, 0.727, 2.313], [-10.071, -1.454, 2.313], [0.0, 2.907, 2.313], [-7.553, -1.454, 2.313], [-8.812, 0.727, 2.313], [-5.036, 2.907, 2.313], [-6.294, 0.727, 2.313], [-2.518, 2.907, 2.313], [-3.777, 0.727, 2.313], [-1.258, 0.727, 3.854], [-10.071, -1.453, 3.854], [0.0, 2.908, 3.854], [-7.554, -1.452, 3.855], [-8.812, 0.728, 3.853], [-5.036, 2.909, 3.854], [-6.298, 0.727, 3.855], [-2.518, 2.908, 3.854], [-3.776, 0.729, 3.853], [-10.07, 1.454, 4.364], [-3.777, 3.636, 4.366], [-6.295, -0.727, 4.366], [-8.814, -0.726, 4.365], [-7.555, 1.455, 4.366], [-5.037, 1.454, 4.365], [-11.33, -0.726, 4.365], [-1.26, 3.634, 4.365], [-2.516, 1.454, 4.364], [-3.776, 3.637, 5.907], [-1.258, 3.633, 5.907], [-6.296, -0.725, 5.907], [-5.035, 1.453, 5.906], [0.003, 1.456, 5.905], [-10.073, 1.457, 5.904], [-8.812, -0.728, 5.904], [-7.551, 1.455, 5.905], [-2.519, 1.456, 5.906], [-2.516, 0.002, 6.422], [-1.257, 2.179, 6.421], [-5.036, 0.001, 6.421], [-6.294, 2.182, 6.421], [-8.812, 2.18, 6.419], [-3.778, 2.183, 6.423], [-7.556, 0.002, 6.421], [-10.068, 0.004, 6.419], [-11.33, 2.184, 6.42], [-1.257, 2.185, 7.966], [-7.552, 0.004, 7.966], [-8.809, 2.184, 7.965], [-3.774, 2.183, 7.969], [-6.294, 2.185, 7.966], [-2.517, 0.002, 7.967], [0.002, 4.365, 7.966], [-5.034, 0.003, 7.967], [-10.069, 0.003, 7.965], [-5.034, 2.909, 8.448], [-7.552, -1.449, 8.453], [-6.293, 0.73, 8.451], [-2.515, 2.91, 8.454], [-3.775, 0.729, 8.454], [0.002, 2.911, 8.45], [-1.259, 0.73, 8.447], [-8.811, 0.73, 8.45], [-10.068, -1.451, 8.45], [-5.03, 2.905, 9.548], [-6.287, 0.729, 9.551], [-7.553, -1.446, 9.553], [-11.324, 0.73, 9.55], [-2.515, 2.91, 9.554], [-3.778, 0.73, 9.555], [-1.262, 0.731, 9.547], [-8.812, 0.729, 9.551], [-10.068, -1.456, 9.55], [-7.688, -0.703, 13.517], [-3.156, 3.656, 13.522], [-5.419, 1.476, 13.522], [-0.889, 1.476, 13.522], [-9.954, 1.476, 13.523], [-7.685, 1.476, 15.008], [-5.42, -0.706, 15.009], [-9.95, -0.705, 15.01], [-3.153, 1.474, 15.01], [-0.888, 3.655, 15.011], [-7.684, -0.706, 16.65], [-3.153, 3.654, 16.651], [-9.95, 1.474, 16.651], [-5.419, 1.474, 16.651], [-0.886, 1.474, 16.652], [-7.685, 1.474, 18.237], [-5.42, -0.707, 18.237], [-0.887, 3.654, 18.237], [-9.951, -0.706, 18.237], [-3.153, 1.474, 18.237], [-7.686, -0.707, 19.819], [-5.42, 1.474, 19.819], [-0.888, 1.474, 19.819], [-9.952, 1.474, 19.819], [-3.154, 3.654, 19.819], [-7.686, 1.473, 21.402], [-5.419, -0.707, 21.402], [-0.887, 3.654, 21.402], [-9.952, -0.707, 21.402], [-3.153, 1.473, 21.402]]}, "structure_relaxed_in_r2scan": {"lattice_angstrom": [[0.0, 4.361, 0.0], [-11.33, -2.18, 0.0], [-1.761, 1.345, 41.706]], "species": ["Mg", "Mg", "Mg", "Mg", "Mg", "Pd", "Pd", "Pd", "Pd", "Pd", "Mg", "Mg", "Mg", "Mg", "Mg", "H", "H", "H", "H", "H", "H", "H", "H", "H", "C", "C", "C", "C", "C", "C", "C", "C", "C", "C", "C", "C", "C", "C", "C", "C", "C", "C", "C", "C", "C", "C", "C", "C", "C", "C", "C", "C", "C", "C", "C", "C", "C", "C", "C", "C", "C", "C", "C", "C", "C", "C", "C", "C", "C", "C", "C", "C", "C", "C", "C", "C", "C", "C", "C", "C", "C", "C", "C", "C", "C", "C", "C", "C", "C", "C", "C", "C", "C", "C", "C", "C", "C", "C", "C", "C", "C", "C", "C", "C", "C", "C", "C", "C", "C", "C", "C", "C", "C", "C", "C", "C", "C", "C", "C", "C", "C", "C", "C", "C", "C", "C", "C", "C", "C", "C", "C", "C", "C", "C", "C", "C", "C", "C", "C", "C", "C", "C", "C", "C", "C", "C", "C", "C", "C", "C", "C", "C", "C", "C", "C", "C", "C", "C", "C", "C", "C", "C", "C", "C", "C", "C", "C", "C", "C", "C", "C", "C", "C", "C", "C", "C", "C", "C", "C", "C", "C", "C", "C", "C", "C", "C", "C", "C", "C", "C", "C", "C", "C", "C", "C", "C", "C", "C", "C", "C", "C", "C", "C", "C", "H", "H", "H", "H", "H", "H", "H", "H", "H", "Mg", "Mg", "Mg", "Mg", "Mg", "Pd", "Pd", "Pd", "Pd", "Pd", "Mg", "Mg", "Mg", "Mg", "Mg", "Pd", "Pd", "Pd", "Pd", "Pd", "Mg", "Mg", "Mg", "Mg", "Mg", "Pd", "Pd", "Pd", "Pd", "Pd"], "cartesian_positions_angstrom": [[-1.392, 2.31, -18.788], [-5.924, 2.31, -18.789], [-8.19, 0.13, -18.789], [-10.456, 2.31, -18.789], [-3.658, 0.13, -18.789], [-1.392, 0.13, -17.132], [-5.923, 0.13, -17.133], [-8.19, 2.31, -17.133], [-10.456, 0.13, -17.132], [-3.658, 2.31, -17.132], [-1.392, 2.31, -15.662], [-5.924, 2.31, -15.664], [-8.189, 0.13, -15.666], [-10.455, 2.31, -15.663], [-3.658, 0.13, -15.663], [-6.304, 2.18, -11.628], [-8.812, 2.17, -11.619], [-7.564, -0.011, -11.626], [-1.278, 2.171, -11.626], [-2.524, -0.008, -11.623], [-3.776, 2.172, -11.629], [-5.034, -0.005, -11.633], [-10.078, -0.012, -11.616], [-11.336, -2.183, -11.62], [-6.304, 2.176, -10.523], [-8.816, 2.17, -10.517], [-1.271, 2.172, -10.521], [-7.562, -0.007, -10.522], [-3.779, 2.172, -10.525], [-2.525, -0.007, -10.52], [-5.038, -0.006, -10.529], [-11.335, -2.187, -10.516], [-10.077, -0.008, -10.515], [-2.526, 2.903, -10.034], [-7.562, -1.458, -10.034], [-6.3, 0.719, -10.038], [-10.074, -1.462, -10.031], [-11.339, 0.716, -10.033], [-5.04, 2.9, -10.037], [-8.818, 0.717, -10.034], [-1.268, 0.72, -10.035], [-3.781, 0.72, -10.036], [-2.525, 2.899, -8.479], [-10.077, -1.46, -8.479], [-11.333, 0.723, -8.481], [-7.559, -1.458, -8.481], [-6.3, 0.719, -8.486], [-8.815, 0.717, -8.481], [-5.04, 2.898, -8.482], [-3.778, 0.717, -8.482], [-1.263, 0.717, -8.481], [-3.783, -0.736, -7.97], [-11.336, -0.732, -7.97], [-10.072, 1.447, -7.971], [-2.522, 1.445, -7.972], [-8.818, -0.735, -7.969], [-7.557, 1.448, -7.972], [-1.264, 3.623, -7.97], [-5.039, 1.445, -7.976], [-6.298, -0.733, -7.97], [-5.041, 1.451, -6.431], [-10.074, 1.451, -6.426], [-11.336, -0.731, -6.425], [-3.781, -0.731, -6.426], [-2.521, 1.45, -6.429], [-8.818, -0.728, -6.426], [-7.557, 1.448, -6.428], [-1.263, 3.629, -6.425], [-6.3, -0.732, -6.426], [-8.813, 2.18, -5.912], [-3.781, 2.174, -5.913], [-10.077, -0.003, -5.912], [-1.265, 2.176, -5.911], [-2.52, -0.003, -5.912], [-11.334, -2.185, -5.911], [-6.299, 2.176, -5.912], [-7.558, -0.004, -5.912], [-5.04, -0.003, -5.914], [-10.069, 0.002, -4.37], [-1.257, 2.181, -4.37], [-8.809, 2.182, -4.369], [-3.775, 2.185, -4.371], [-2.515, 0.002, -4.368], [-7.55, 0.0, -4.369], [-6.292, 2.182, -4.369], [0.002, 0.003, -4.369], [-5.031, 0.002, -4.374], [-5.033, 2.912, -3.857], [-2.516, 2.908, -3.854], [-3.776, 0.732, -3.857], [0.002, 2.908, -3.856], [-1.256, 0.729, -3.853], [-8.809, 0.729, -3.856], [-10.068, -1.451, -3.856], [-6.289, 0.728, -3.857], [-7.551, -1.453, -3.854], [-5.036, 2.907, -2.313], [-2.518, 2.907, -2.313], [-3.777, 0.727, -2.313], [0.0, 2.907, -2.313], [-1.259, 0.727, -2.313], [-8.812, 0.727, -2.313], [-10.071, -1.454, -2.313], [-6.294, 0.727, -2.313], [-7.553, -1.454, -2.313], [-3.777, -0.727, -1.799], [-1.259, 3.634, -1.799], [-2.518, 1.454, -1.799], [-10.071, 1.454, -1.799], [0.0, 1.454, -1.799], [-7.553, 1.454, -1.799], [-8.812, -0.727, -1.799], [-5.036, 1.454, -1.799], [-6.294, -0.727, -1.799], [-3.777, -0.727, -0.257], [-1.259, 3.634, -0.257], [-2.518, 1.454, -0.257], [-10.071, 1.454, -0.257], [0.0, 1.454, -0.257], [-7.553, 1.454, -0.257], [-8.812, -0.727, -0.257], [-5.036, 1.454, -0.257], [-6.294, -0.727, -0.257], [-2.518, 0.0, 0.257], [0.0, 4.361, 0.257], [-1.259, 2.18, 0.257], [-8.812, 2.18, 0.257], [-10.071, 0.0, 0.257], [-6.294, 2.18, 0.257], [-7.553, 0.0, 0.257], [-3.777, 2.18, 0.257], [-5.036, 0.0, 0.257], [-2.518, 0.0, 1.799], [0.0, 4.361, 1.799], [-1.259, 2.18, 1.799], [-8.812, 2.18, 1.799], [-10.071, 0.0, 1.799], [-6.294, 2.18, 1.799], [-7.553, 0.0, 1.799], [-3.777, 2.18, 1.799], [-5.036, 0.0, 1.799], [-1.259, 0.727, 2.313], [-10.071, -1.454, 2.313], [0.0, 2.907, 2.313], [-7.553, -1.454, 2.313], [-8.812, 0.727, 2.313], [-5.036, 2.907, 2.313], [-6.294, 0.727, 2.313], [-2.518, 2.907, 2.313], [-3.777, 0.727, 2.313], [-1.257, 0.728, 3.855], [-10.073, -1.452, 3.857], [0.001, 2.912, 3.857], [-7.55, -1.448, 3.855], [-8.81, 0.73, 3.856], [-5.03, 2.909, 3.856], [-6.291, 0.73, 3.855], [-2.518, 2.909, 3.855], [-3.776, 0.731, 3.857], [-10.069, 1.454, 4.372], [-3.774, 3.638, 4.371], [-6.289, -0.724, 4.369], [-8.811, -0.727, 4.37], [-7.55, 1.458, 4.372], [-5.034, 1.457, 4.373], [-11.331, -0.723, 4.372], [-1.26, 3.636, 4.372], [-2.516, 1.456, 4.372], [-3.776, 3.633, 5.916], [-1.259, 3.634, 5.916], [-6.293, -0.729, 5.914], [-5.033, 1.454, 5.917], [-0.003, 1.452, 5.917], [-10.07, 1.453, 5.916], [-8.809, -0.725, 5.916], [-7.553, 1.453, 5.918], [-2.515, 1.453, 5.918], [-2.517, -0.001, 6.426], [-1.259, 2.182, 6.427], [-5.037, -0.002, 6.427], [-6.293, 2.179, 6.428], [-8.81, 2.181, 6.429], [-3.775, 2.181, 6.429], [-7.55, -0.001, 6.427], [-10.072, -0.004, 6.428], [-11.33, 2.178, 6.43], [-1.257, 2.179, 7.979], [-7.551, 0.003, 7.98], [-8.81, 2.184, 7.981], [-3.775, 2.183, 7.981], [-6.288, 2.181, 7.979], [-2.518, 0.002, 7.979], [-0.001, 4.363, 7.982], [-5.032, 0.0, 7.979], [-10.072, 0.004, 7.98], [-5.032, 2.911, 8.47], [-7.548, -1.451, 8.462], [-6.29, 0.727, 8.466], [-2.514, 2.91, 8.467], [-3.776, 0.729, 8.47], [-0.001, 2.909, 8.468], [-1.26, 0.727, 8.469], [-8.811, 0.729, 8.463], [-10.071, -1.45, 8.465], [-5.034, 2.915, 9.575], [-6.296, 0.724, 9.571], [-7.549, -1.448, 9.567], [-11.332, 0.73, 9.572], [-2.511, 2.912, 9.572], [-3.775, 0.726, 9.574], [-1.257, 0.728, 9.574], [-8.81, 0.729, 9.567], [-10.072, -1.448, 9.569], [-7.685, -0.705, 13.499], [-3.153, 3.656, 13.5], [-5.419, 1.475, 13.5], [-0.887, 1.475, 13.5], [-9.951, 1.475, 13.5], [-7.685, 1.475, 14.969], [-5.419, -0.705, 14.969], [-9.951, -0.705, 14.969], [-3.153, 1.475, 14.969], [-0.887, 3.656, 14.969], [-7.685, -0.705, 16.628], [-3.153, 3.655, 16.628], [-9.951, 1.475, 16.628], [-5.419, 1.475, 16.628], [-0.887, 1.475, 16.628], [-7.685, 1.475, 18.186], [-5.419, -0.706, 18.186], [-0.887, 3.655, 18.185], [-9.951, -0.706, 18.186], [-3.153, 1.475, 18.186], [-7.685, -0.706, 19.774], [-5.419, 1.475, 19.774], [-0.887, 1.475, 19.774], [-9.951, 1.475, 19.774], [-3.153, 3.655, 19.774], [-7.685, 1.475, 21.362], [-5.419, -0.706, 21.362], [-0.887, 3.655, 21.362], [-9.951, -0.706, 21.362], [-3.153, 1.475, 21.362]]}}, {"contact_face": "(111)", "contact_strains_percent": [-2.3, -2.3], "area_angstrom2": 32.9, "formula": "C132H12Mg14Pd12", "electron_barrier_eV": 4.46, "hole_barrier_eV": 0.84, "interface_energy_J_per_m2": 0.26, "rough_electron_barriers_at_the_semiconductors_upper_and_lower_faces_from_the_field_in_its_middle_eV": [4.36, 4.56], "k_mesh": [6, 4, 1], "largest_force_eV_per_angstrom": 0.167, "relaxation_settled": true, "thickest_mixed_layer_angstrom": 0.0, "contact_atoms": 26, "contact_atoms_over_3.6_angstrom_from_the_semiconductors": 26, "structure_from_the_learned_potential": {"lattice_angstrom": [[0.0, 4.361, 0.0], [-7.553, 0.0, 0.0], [0.416, -2.234, 41.566]], "species": ["Pd", "Pd", "Mg", "Mg", "Pd", "Pd", "Mg", "Mg", "H", "H", "H", "H", "H", "H", "C", "C", "C", "C", "C", "C", "C", "C", "C", "C", "C", "C", "C", "C", "C", "C", "C", "C", "C", "C", "C", "C", "C", "C", "C", "C", "C", "C", "C", "C", "C", "C", "C", "C", "C", "C", "C", "C", "C", "C", "C", "C", "C", "C", "C", "C", "C", "C", "C", "C", "C", "C", "C", "C", "C", "C", "C", "C", "C", "C", "C", "C", "C", "C", "C", "C", "C", "C", "C", "C", "C", "C", "C", "C", "C", "C", "C", "C", "C", "C", "C", "C", "C", "C", "C", "C", "C", "C", "C", "C", "C", "C", "C", "C", "C", "C", "C", "C", "C", "C", "C", "C", "C", "C", "C", "C", "C", "C", "C", "C", "C", "C", "C", "C", "C", "C", "C", "C", "C", "C", "C", "C", "C", "C", "C", "C", "C", "C", "C", "C", "C", "C", "H", "H", "H", "H", "H", "H", "Mg", "Mg", "Pd", "Pd", "Mg", "Mg", "Pd", "Pd", "Mg", "Mg", "Pd", "Pd", "Mg", "Mg", "Pd", "Pd", "Mg", "Mg"], "cartesian_positions_angstrom": [[-4.21, 1.496, -18.8], [-0.433, 3.677, -18.8], [-1.693, 1.497, -17.831], [-5.47, 3.677, -17.832], [-6.73, 1.497, -17.068], [-2.953, 3.677, -17.068], [-4.213, 1.501, -15.993], [-0.436, 3.682, -15.992], [-3.786, 2.178, -11.603], [-1.263, 2.175, -11.598], [-7.561, 4.353, -11.603], [-5.035, 0.002, -11.604], [-2.517, 4.348, -11.604], [-6.29, 2.183, -11.602], [-3.779, 2.18, -10.502], [-1.26, 2.178, -10.498], [-5.039, 4.36, -10.504], [-7.556, 4.357, -10.501], [-2.518, 4.358, -10.504], [-6.296, 2.178, -10.502], [-1.257, 0.724, -10.017], [-3.779, 0.725, -10.018], [-6.297, 0.724, -10.019], [-7.554, 2.906, -10.016], [-2.519, 2.904, -10.015], [-5.037, 2.906, -10.016], [-1.262, 0.725, -8.473], [-6.297, 0.726, -8.476], [-7.553, 2.908, -8.472], [-3.779, 0.728, -8.474], [-5.038, 2.908, -8.471], [-2.519, 2.909, -8.472], [-7.556, 1.453, -7.958], [-6.294, 3.634, -7.958], [-5.037, 1.455, -7.961], [-1.26, 3.633, -7.958], [-2.519, 1.454, -7.96], [-3.778, 3.635, -7.959], [-5.038, 1.453, -6.418], [-3.774, 3.633, -6.416], [-2.517, 1.452, -6.417], [-1.258, 3.632, -6.416], [-6.294, 3.631, -6.418], [-7.554, 1.452, -6.418], [-3.777, 2.179, -5.905], [-7.552, 4.36, -5.903], [-1.258, 2.179, -5.904], [-2.516, 4.358, -5.901], [-6.298, 2.179, -5.902], [-5.036, 4.358, -5.907], [-7.553, 4.357, -4.365], [-5.036, -0.004, -4.368], [-3.775, 2.177, -4.367], [-6.295, 2.175, -4.365], [-1.257, 2.176, -4.367], [-2.516, 4.358, -4.364], [-3.776, 0.722, -3.853], [-5.035, 2.903, -3.854], [-1.256, 0.723, -3.851], [-2.516, 2.903, -3.853], [-6.294, 0.722, -3.853], [-7.552, 2.904, -3.852], [-3.777, 0.727, -2.313], [-5.036, 2.907, -2.313], [-1.259, 0.727, -2.313], [-2.518, 2.907, -2.313], [-6.294, 0.727, -2.313], [-7.553, 2.907, -2.313], [-2.518, 1.454, -1.799], [-3.777, 3.634, -1.799], [0.0, 1.454, -1.799], [-1.259, 3.634, -1.799], [-5.036, 1.454, -1.799], [-6.294, 3.634, -1.799], [-2.518, 1.454, -0.257], [-3.777, 3.634, -0.257], [0.0, 1.454, -0.257], [-1.259, 3.634, -0.257], [-5.036, 1.454, -0.257], [-6.294, 3.634, -0.257], [-1.259, 2.18, 0.257], [-2.518, 4.361, 0.257], [-6.294, 2.18, 0.257], [0.0, 4.361, 0.257], [-3.777, 2.18, 0.257], [-5.036, 4.361, 0.257], [-1.259, 2.18, 1.799], [-2.518, 4.361, 1.799], [-6.294, 2.18, 1.799], [0.0, 4.361, 1.799], [-3.777, 2.18, 1.799], [-5.036, 4.361, 1.799], [0.0, 2.907, 2.313], [-1.259, 0.727, 2.313], [-5.036, 2.907, 2.313], [-6.294, 0.727, 2.313], [-2.518, 2.907, 2.313], [-3.777, 0.727, 2.313], [0.001, 2.907, 3.852], [-1.257, 0.726, 3.853], [-5.034, 2.908, 3.852], [-6.293, 0.727, 3.852], [-2.517, 2.908, 3.852], [-3.776, 0.728, 3.853], [0.001, 1.453, 4.367], [-3.776, 3.635, 4.366], [-1.257, 3.633, 4.366], [-6.294, 3.634, 4.364], [-5.035, 1.454, 4.367], [-2.516, 1.454, 4.365], [-7.553, 1.454, 5.904], [-1.259, 3.634, 5.903], [-6.294, 3.634, 5.901], [-3.776, 3.634, 5.904], [-5.035, 1.454, 5.904], [-2.517, 1.454, 5.903], [-7.553, 0.0, 6.417], [-1.258, 2.18, 6.417], [-3.776, 2.18, 6.418], [-2.517, 4.361, 6.417], [-6.294, 2.181, 6.417], [-5.036, 4.36, 6.417], [-1.258, 2.181, 7.958], [-2.519, 0.0, 7.958], [-7.555, 4.36, 7.958], [-3.777, 2.179, 7.959], [-6.294, 2.18, 7.958], [-5.038, 0.0, 7.958], [-1.26, 0.726, 8.473], [-3.778, 0.726, 8.473], [-2.518, 2.907, 8.473], [-5.036, 2.908, 8.474], [-7.552, 2.906, 8.473], [-6.296, 0.726, 8.473], [-1.26, 0.726, 10.019], [-2.518, 2.907, 10.02], [-3.775, 0.729, 10.02], [-5.036, 2.906, 10.021], [-7.553, 2.909, 10.02], [-6.294, 0.727, 10.02], [-7.554, 1.454, 10.495], [-3.777, 3.635, 10.496], [-2.517, 1.454, 10.505], [-6.294, 3.634, 10.507], [-1.26, 3.634, 10.506], [-5.035, 1.453, 10.507], [-7.552, 1.452, 11.6], [-3.775, 3.632, 11.6], [-2.519, 1.454, 11.607], [-6.297, 3.634, 11.61], [-1.257, 3.634, 11.608], [-5.034, 1.454, 11.61], [-0.014, 1.453, 14.458], [-3.791, 3.633, 14.458], [-1.273, 3.632, 15.485], [-5.049, 1.451, 15.485], [-6.308, 3.631, 16.263], [-2.531, 1.45, 16.263], [-0.013, 1.448, 17.238], [-3.79, 3.628, 17.238], [-5.05, 1.446, 18.174], [-1.273, 3.627, 18.174], [-6.309, 3.626, 19.07], [-2.532, 1.445, 19.07], [-3.793, 3.624, 20.0], [-0.016, 1.444, 20.0], [-5.052, 1.444, 20.93], [-1.276, 3.624, 20.93], [-2.535, 1.443, 21.82], [-6.312, 3.623, 21.82]]}, "structure_relaxed_in_r2scan": {"lattice_angstrom": [[0.0, 4.361, 0.0], [-7.553, 0.0, 0.0], [0.437, -2.229, 41.415]], "species": ["Pd", "Pd", "Mg", "Mg", "Pd", "Pd", "Mg", "Mg", "H", "H", "H", "H", "H", "H", "C", "C", "C", "C", "C", "C", "C", "C", "C", "C", "C", "C", "C", "C", "C", "C", "C", "C", "C", "C", "C", "C", "C", "C", "C", "C", "C", "C", "C", "C", "C", "C", "C", "C", "C", "C", "C", "C", "C", "C", "C", "C", "C", "C", "C", "C", "C", "C", "C", "C", "C", "C", "C", "C", "C", "C", "C", "C", "C", "C", "C", "C", "C", "C", "C", "C", "C", "C", "C", "C", "C", "C", "C", "C", "C", "C", "C", "C", "C", "C", "C", "C", "C", "C", "C", "C", "C", "C", "C", "C", "C", "C", "C", "C", "C", "C", "C", "C", "C", "C", "C", "C", "C", "C", "C", "C", "C", "C", "C", "C", "C", "C", "C", "C", "C", "C", "C", "C", "C", "C", "C", "C", "C", "C", "C", "C", "C", "C", "C", "C", "C", "C", "H", "H", "H", "H", "H", "H", "Mg", "Mg", "Pd", "Pd", "Mg", "Mg", "Pd", "Pd", "Mg", "Mg", "Pd", "Pd", "Mg", "Mg", "Pd", "Pd", "Mg", "Mg"], "cartesian_positions_angstrom": [[-4.211, 1.494, -18.696], [-0.435, 3.675, -18.696], [-1.694, 1.495, -17.715], [-5.471, 3.675, -17.715], [-6.73, 1.495, -16.961], [-2.954, 3.675, -16.961], [-4.214, 1.495, -15.951], [-0.437, 3.675, -15.953], [-3.773, 2.183, -11.614], [-1.259, 2.181, -11.62], [-7.553, 4.365, -11.621], [-5.034, -0.004, -11.617], [-2.518, 4.364, -11.616], [-6.296, 2.181, -11.617], [-3.776, 2.181, -10.512], [-1.259, 2.181, -10.518], [-5.035, 4.36, -10.515], [-7.554, 4.363, -10.518], [-2.518, 4.362, -10.514], [-6.296, 2.181, -10.515], [-1.259, 0.728, -10.028], [-3.777, 0.727, -10.027], [-6.294, 0.727, -10.028], [-7.554, 2.909, -10.028], [-2.517, 2.907, -10.027], [-5.036, 2.907, -10.027], [-1.26, 0.725, -8.48], [-6.296, 0.729, -8.48], [-7.551, 2.908, -8.48], [-3.775, 0.729, -8.48], [-5.036, 2.906, -8.48], [-2.52, 2.909, -8.48], [-7.556, 1.454, -7.967], [-6.293, 3.636, -7.967], [-5.034, 1.453, -7.966], [-1.258, 3.632, -7.968], [-2.516, 1.456, -7.966], [-3.779, 3.636, -7.966], [-5.035, 1.454, -6.424], [-3.776, 3.635, -6.423], [-2.518, 1.454, -6.424], [-1.259, 3.634, -6.425], [-6.294, 3.634, -6.425], [-7.553, 1.454, -6.425], [-3.777, 2.182, -5.909], [-7.554, 4.361, -5.91], [-1.259, 2.18, -5.911], [-2.517, 4.361, -5.909], [-6.294, 2.181, -5.909], [-5.036, 4.362, -5.911], [-7.553, 4.36, -4.369], [-5.036, 0.0, -4.37], [-3.776, 2.181, -4.368], [-6.294, 2.18, -4.368], [-1.259, 2.18, -4.369], [-2.518, 4.361, -4.369], [-3.777, 0.727, -3.854], [-5.035, 2.908, -3.854], [-1.258, 0.727, -3.854], [-2.518, 2.907, -3.854], [-6.295, 0.727, -3.854], [-7.553, 2.907, -3.854], [-3.777, 0.727, -2.313], [-5.036, 2.907, -2.313], [-1.259, 0.727, -2.313], [-2.518, 2.907, -2.313], [-6.294, 0.727, -2.313], [-7.553, 2.907, -2.313], [-2.518, 1.454, -1.799], [-3.777, 3.634, -1.799], [0.0, 1.454, -1.799], [-1.259, 3.634, -1.799], [-5.036, 1.454, -1.799], [-6.294, 3.634, -1.799], [-2.518, 1.454, -0.257], [-3.777, 3.634, -0.257], [0.0, 1.454, -0.257], [-1.259, 3.634, -0.257], [-5.036, 1.454, -0.257], [-6.294, 3.634, -0.257], [-1.259, 2.18, 0.257], [-2.518, 4.361, 0.257], [-6.294, 2.18, 0.257], [0.0, 4.361, 0.257], [-3.777, 2.18, 0.257], [-5.036, 4.361, 0.257], [-1.259, 2.18, 1.799], [-2.518, 4.361, 1.799], [-6.294, 2.18, 1.799], [0.0, 4.361, 1.799], [-3.777, 2.18, 1.799], [-5.036, 4.361, 1.799], [0.0, 2.907, 2.313], [-1.259, 0.727, 2.313], [-5.036, 2.907, 2.313], [-6.294, 0.727, 2.313], [-2.518, 2.907, 2.313], [-3.777, 0.727, 2.313], [-0.0, 2.907, 3.854], [-1.259, 0.726, 3.854], [-5.036, 2.907, 3.854], [-6.294, 0.727, 3.854], [-2.517, 2.907, 3.854], [-3.777, 0.727, 3.854], [-0.0, 1.453, 4.368], [-3.776, 3.634, 4.368], [-1.259, 3.634, 4.369], [-6.294, 3.634, 4.368], [-5.035, 1.453, 4.369], [-2.518, 1.453, 4.368], [-7.553, 1.453, 5.909], [-1.259, 3.634, 5.91], [-6.294, 3.634, 5.909], [-3.777, 3.634, 5.909], [-5.036, 1.453, 5.91], [-2.517, 1.453, 5.909], [-7.553, -0.0, 6.424], [-1.259, 2.18, 6.424], [-3.776, 2.18, 6.423], [-2.518, 4.36, 6.423], [-6.294, 2.18, 6.424], [-5.036, 4.36, 6.424], [-1.26, 2.183, 7.966], [-2.515, -0.001, 7.966], [-7.555, 4.358, 7.966], [-3.778, 2.177, 7.965], [-6.292, 2.18, 7.966], [-5.037, 0.002, 7.966], [-1.258, 0.729, 8.478], [-3.775, 0.724, 8.478], [-2.521, 2.906, 8.478], [-5.034, 2.909, 8.479], [-7.551, 2.904, 8.478], [-6.297, 0.726, 8.478], [-1.259, 0.726, 10.028], [-2.515, 2.906, 10.028], [-3.778, 0.727, 10.028], [-5.037, 2.907, 10.028], [-7.554, 2.907, 10.028], [-6.292, 0.726, 10.027], [-7.552, 1.452, 10.509], [-3.776, 3.633, 10.508], [-2.518, 1.453, 10.515], [-6.296, 3.633, 10.516], [-1.258, 3.634, 10.518], [-5.036, 1.454, 10.517], [-7.553, 1.453, 11.616], [-3.776, 3.634, 11.615], [-2.517, 1.453, 11.619], [-6.295, 3.633, 11.619], [-1.259, 3.633, 11.622], [-5.036, 1.453, 11.621], [-0.019, 1.448, 14.485], [-3.796, 3.628, 14.485], [-1.28, 3.628, 15.486], [-5.057, 1.448, 15.486], [-6.317, 3.628, 16.244], [-2.54, 1.448, 16.244], [-0.025, 1.447, 17.225], [-3.801, 3.628, 17.225], [-5.054, 1.447, 18.15], [-1.278, 3.627, 18.15], [-6.311, 3.627, 19.04], [-2.535, 1.447, 19.04], [-3.788, 3.627, 19.973], [-0.012, 1.446, 19.973], [-5.042, 1.446, 20.908], [-1.265, 3.627, 20.908], [-2.522, 1.446, 21.797], [-6.298, 3.627, 21.797]]}}], "notes_on_the_results": {"notes": ["the search could add or remove atoms at the chemical potentials given, as if from a reservoir, and the interface energy includes what that gained; had the two crystals been their only source, with pure elements left over, the same cells would give 0.41 J/m², or less if those elements reacted in turn"]}, "run_times": ["structure search with the learned potential PET-MAD, 5 runs (137 to 268 atoms): 901 to 2,132 s each on 16 vCPUs (AMD EPYC, Intel Xeon).", "r²SCAN relaxation in our DFT code, 4 runs (170 to 268 atoms): 138 to 369 s each on 16 vCPUs (AMD EPYC).", "r²SCAN single point in our DFT code, 4 runs (170 to 268 atoms): 420 to 1,785 s each on 16 vCPUs (AMD EPYC, Intel Xeon)."]}